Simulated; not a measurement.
{"formula": "CdS", "space_group": "P6_3mc", "property": "point defect", "of": {"defect": "interstitial S"}, "method": {"name": "r²SCAN+rVV10 supercell at one k-point, searched from several starting structures in PBEsol, corrected for its size, and set against HSE06's band edges", "program": "VASP 6.6.1, with our DFT code for the band edges and the permittivity, and pydefect 0.10.1 for the correction", "known_error": "This sort of defect wasn't checked systematically, but donors' levels deeper than 0.1 eV were 0.4 eV from measured ones on average, and anion vacancies' 0.6 eV; formation energies were 0.5 eV off for Schottky and Frenkel pairs, nearly all in halides, and a like calculation of neutral oxygen vacancies was 0.8 eV off."}, "notes": ["Charges from +2 to −2 were calculated, in a supercell of 56 atoms whose images lie 11.0 Å apart. There, at one mean-value k-point, away from Γ, VASP relaxed 21 defect structures with PBEsol, and then, with r²SCAN+rVV10, the best at each charge that the defect held. A relaxation stops, often at its first step in the second functional, once it is predicted to gain under 4 meV more in the first or 8 meV in the second, and that gain is counted. One that runs out of steps may have up to 50 meV left. The size correction (after Kumagai and Oba) uses a static permittivity of 8.7 to 9.0 by axis.", "The remaining notes are on the crystal's structure and ground state.", "A crystal with this formula and space group has been made, but this one began from another, predicted structure, and needn't have the same arrangement of atoms.", "The gap in r²SCAN+rVV10 is typically 20 to 30% too narrow, by our tests."], "caution": "Some of these results are doubtful; see the notes after them.", "values": {"host_band_gap_eV": 2.18, "stable_charges": [2, 1, 0], "transition_levels": [{"charges": "+2/+1", "above_valence_band_eV": 0.24, "below_conduction_band_eV": 1.95}, {"charges": "+1/0", "above_valence_band_eV": 0.54, "below_conduction_band_eV": 1.64}], "formation_energy_with_fermi_level_at_valence_band_top_eV": {"+2": 0.73, "+1": 0.97, "0": 1.51, "-2": 5.99}, "formation_energy_with_fermi_level_in_mid_gap_eV": 1.51, "growth_for_these_energies": {"favours_the_defect": "most", "chemical_potentials_from_elements_at_0_K_eV": {"S": 0.0}, "in_equilibrium_with": ["elemental S"]}, "opposite_growth": {"chemical_potentials_from_elements_at_0_K_eV": {"S": -1.57}, "in_equilibrium_with": ["elemental Cd"], "adds_to_formation_energy_eV": 1.57}, "unpaired_electrons": {"+2": 0, "+1": 1, "0": 0}, "capture_of_a_carrier": {"charge_before": 1, "captures": "electron", "zero_phonon_line_eV": 1.64, "relaxation_energy_eV": 0.45, "mean_phonon_energy_meV": 33, "huang_rhys_factor": 13.6, "classical_barrier_to_nonradiative_capture_eV": 0.78, "emission_peak_if_radiative_eV": 1.19, "emission_width_at_300_K_eV": 0.38}}, "structure": {"cell": {"a": 4.141, "c": 13.489}, "sites": [["Cd", "2a", 0, 0, 0], ["Cd", "2b", "1/3", "2/3", 0.2502], ["S", "2a", 0, 0, 0.188], ["S", "2b", "1/3", "2/3", 0.4382]], "relaxed_in": "r²SCAN+rVV10", "starting_structure": "a calculated one from the Alexandria database"}, "ground_state": {"method": "r²SCAN+rVV10", "program": "our DFT code", "energy_above_hull_meV_per_atom": 0, "magnetic_order": "none"}, "notes_on_the_results": {"notes": ["Aligned by the mean electrostatic potential, HSE06's valence-band top lies 0.37 eV below r²SCAN+rVV10's, and its conduction-band bottom 0.26 eV above r²SCAN+rVV10's, whose gap is 1.55 eV with the supercell's settings. Unless it is said below, a deep level stays put while those edges move, so its depth changes by that edge's shift.", "No negative state was found to be stable in the gap (though the crossing (0/−2) lies only 0.05 eV inside the conduction band).", "At a charge of 0, it has 1 S at 2.07 Å and 1 Cd at 2.51 Å, and one S atom has moved 1.1 Å away from it. At a charge of +1, with one unpaired electron and 72% of the atoms' spin on two S, it has 1 S at 2.00 Å, and one S atom has moved 0.9 Å away from it. At a charge of +2, it has 2 S at 2.10 Å, and one Cd atom has moved 1.5 Å away from it.", "At a charge of −2 it or the atoms near it can rearrange, but the best such structure that was found misses being stable by 0.11 eV where it comes nearest: it has 6 Cd at 2.61 to 2.74 Å and 3 S at 3.15 Å.", "At a charge of +1 the defect can capture an electron from the conduction-band bottom, which frees 1.64 eV. The atoms then move, by 4.2 amu^½ Å in mass-weighted distance, and give 0.45 eV to phonons, so the emission peaks at 1.19 eV. Of that relaxation, 0.12 eV is the correction for the cell's size, mostly for the ions' polarisation beyond it. The motion and its forces are only those within the cell. By the forces that set off that motion, the phonons' mean energy is 33 meV, and so the Huang–Rhys factor is 14. That makes the band 0.29 eV wide at half its height in the cold, and 0.38 eV at 300 K. The two states' parabolas cross 0.78 eV up, which is the classical barrier to capture without light. Any error in HSE06's gap passes into these energies. Stiff modes rule the phonons' mean energy, so the Huang–Rhys factor is a lower bound. In our tests in GaN, this method's emission peaks were 0.15 to 0.9 eV too low.", "That near the valence-band top, and at so high a charge, (+2/+1) may not lie in the gap at all, given the error of the correction for the cell's size.", "With the Fermi level at the valence-band top, the formation energy is 4.17 eV at a charge of −1. By these runs that charge is never stable, and in a larger cell the defect may not keep it.", "The level (+2/+1) lies inside r²SCAN's own valence band, and would leave the gap if it moved with that edge to HSE06's. Each charge's spin was chosen at a k-point that splits degenerate levels, and in PBEsol unless another came close there, so a higher one may be the true one. Only its likeliest places were calculated, so a lower one may have been missed. Only the nearest neighbours are listed, so longer bonds may be left out."]}, "run_times": {"this_property": ["Our DFT code, r²SCAN single point, 2 runs (8 atoms): 5 s (72 k-points) and 13 s (243 k-points) on 4 vCPUs (AMD EPYC).", "Our DFT code, r²SCAN single point with band energies, 3 runs (8 atoms): from 8 s (72 k-points, bands at 46 k-points) to 10 s (147 k-points, bands at 4 k-points) on 4 vCPUs (AMD EPYC), summing to 27 s.", "Our DFT code, HSE06 single point (8 atoms, 72 k-points): 27 s on 16 vCPUs (AMD EPYC).", "Our DFT code, r²SCAN DFPT Γ-point phonons, permittivity and Born charges with their ground state (8 atoms, 98 k-points, 300-point k-mesh for the density and further k-points of its own for the field's response): 65 s on 16 vCPUs (AMD EPYC).", "pydefect, finite-size charge corrections, 28 runs: 2 to 5 s each on 4 vCPUs, summing to 76 s.", "Its runs, timed or not, include those on the perfect crystal, and any on an element, but not those behind its hull of competing phases."]}}